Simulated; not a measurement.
{"formula": "Zr2RuGa8", "space_group": "P4/mmm", "property": "Mössbauer parameters", "of": {"nucleus": "99Ru"}, "method": {"name": "r²SCAN", "program": "dft", "known_error": "In our tests its isomer shifts missed 11 measured ones by 0.06 mm/s on average, of a range of 1.9."}, "notes": ["The parameters are for atoms at rest. Velocities are for the γ ray of 89.4 keV. The coupling is eQVzz, for the excited level's tabulated quadrupole moment Q of +231 mb (Stone, IAEA, INDC(NDS)-0833, 2021).", "The isomer shift is against Ru metal, from the density at the nucleus by a straight line that is fitted to the measured shifts of 11 sites. Four of those are complex ions, which we calculated in salts of our own choice. We haven't compared this nucleus's calculated couplings with measured ones."], "caution": "Some of these results are doubtful; see the notes after them.", "values": {"sites": {"Ru": {"isomer_shift_mm_per_s": -0.38, "quadrupole_coupling_mm_per_s": 0.14, "Vzz_1e21_V_per_m2": 1.85, "asymmetry": 0, "Vzz_axis": "along c"}}}, "structure": {"cell": {"a": 4.149, "c": 10.822}, "sites": [["Zr", "2g", 0, 0, 0.3132], ["Ru", "1a", 0, 0, 0], ["Ga", "2e", 0, 0.5, 0.5], ["Ga", "2h", 0.5, 0.5, 0.3119], ["Ga", "4i", 0, 0.5, 0.1263]], "relaxed_in": "r²SCAN", "starting_structure": "a calculated one, made by putting other elements into a structure from the Materials Project or the Crystallography Open Database and relaxing it with the learned potential PET-OMat"}, "ground_state": {"method": "r²SCAN", "program": "dft", "energy_above_hull_meV_per_atom": 31, "magnetic_order": "none"}, "notes_on_the_results": {"notes": ["At Ru, a coarser mesh of k-points changes the quadrupole coupling by 0.01 mm/s.", "By Löwdin's projections, Ru's d orbitals hold 7.65 electrons, and dxy + dx²−y² − (dxz + dyz)/2 − dz² is +0.09, with z along the axis of Vzz. These counts move charge from anions to cations, so they compare only between sites with like neighbours, and to about 0.03 electron. A positive imbalance makes Vzz more positive, but uneven p orbitals, which aren't counted, often outweigh it."]}, "run_times": {"this_property": ["r²SCAN single point with electric field gradients (11 atoms, 968 k-points): 13 s on 16 vCPUs (AMD EPYC).", "r²SCAN single point with electric field gradients (11 atoms, 486 k-points): 23 s on 4 vCPUs (AMD EPYC).", "r²SCAN single point (11 atoms, 486 k-points): 31 s on 4 vCPUs (AMD EPYC).", "Together these used 7.1 vCPU-minutes."]}}